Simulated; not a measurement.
{"formula": "AgAlSe2", "space_group": "P4_2/m", "property": "spin–orbit splittings at the band edges", "method": {"name": "r²SCAN with spin–orbit coupling", "program": "dft", "known_error": "In our tests on 11 semiconductors with no atom heavier than tellurium, r²SCAN's split-off energies were typically 5% under the measured ones (in Carrier and Wei, arXiv:cond-mat/0403409), while its gaps are usually too narrow, and its spin splittings have had only one test against measurement (Sakano et al., arXiv:1205.3005)."}, "notes": ["The bands, and so the gap, were made self-consistent with spin–orbit coupling, with no atom moved.", "The crystal has an inversion, which with time reversal keeps every level twofold, so no band's spins are split.", "The remaining notes are on the crystal's structure and ground state.", "r²SCAN+rVV10 puts Cu's and Ag's filled d levels too high, so such a compound's gap is typically 0.6 to 1.1 eV too narrow, and can close."], "structure": {"cell": {"a": 6.095, "c": 6.073}, "sites": [["Ag", "2c", 0, 0.5, 0], ["Al", "2e", 0, 0, 0.25], ["Se", "4j", 0.2521, 0.177, 0]], "relaxed_in": "r²SCAN+rVV10", "starting_structure": "a calculated one from the Open Quantum Materials Database"}, "values": {"r²SCAN_gap_without_the_coupling_eV": 2.73, "r²SCAN_gap_with_the_coupling_eV": 2.73, "valence_top_at": "R", "conduction_bottom_at": "Γ", "valence_spin_splitting_meV": 0, "valence_spin_splitting_coefficient_α_eV_Å": 0, "conduction_spin_splitting_meV": 0, "conduction_spin_splitting_coefficient_α_eV_Å": 0}, "measured": ["Measured on AgAlSe2 (chalcopyrite, I-42d): band gap 2.55 eV.", "Measured on AgAlSe2 (I-42d): band gap 2.5 eV.", "Measured on AgAlSe2 (I-42d): band gap 2.55 eV."], "ground_state": {"method": "r²SCAN+rVV10", "program": "dft", "energy_above_hull_meV_per_atom": 97, "magnetic_order": "none"}, "notes_on_the_results": {"notes": ["Without the coupling, neither edge is a threefold level that lies clear of the other bands, so no split-off energy is given.", "The remaining notes are on the crystal's structure and ground state.", "The crystal lies 97 meV per atom above another structure of this formula, a measured one (COD 1509160) in space group I-42d."]}, "run_times": {"this_property": ["r²SCAN single point, 2 runs (8 atoms): 4 s (48 k-points) and 7 s (180 k-points) on 4 vCPUs (AMD EPYC).", "r²SCAN single point with band energies, 3 runs (8 atoms, 48 k-points): from 7 s (bands at 6 k-points) to 11 s (bands at 62 k-points) on 4 vCPUs (AMD EPYC), summing to 26 s.", "r²SCAN+SOC single point with band energies (8 atoms, 48 k-points, with a search for the band edges over many further k-points): 8 s on 16 vCPUs (AMD EPYC).", "Together these used 4.6 vCPU-minutes."]}}